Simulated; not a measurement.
{"formula": "RbPtUSe3", "space_group": "Cmcm", "property": "band gap", "method": {"name": "HSE06, without phonons or spin–orbit coupling", "program": "dft", "known_error": "In our tests HSE06 left no gap in two magnets that are measured to have one of about 1 eV or more."}, "notes": ["The calculation keeps the crystal's symmetry, so it could miss a gap that needs orbitals or charges to order, or atoms to pair.", "Spin–orbit coupling, which is left out, can open a gap in a partly filled 4d or 5d shell.", "The remaining notes are on the crystal's structure and ground state.", "A partly filled 5f shell has several states in r²SCAN, and a calculation can end in one that is up to 0.1 eV per atom above the lowest, with another gap and another ranking of the magnetic orders.", "The ground state's moments on uranium are the spins alone, without the orbital moments that spin–orbit coupling brings. The real moments on uranium, and their order, may be quite different, or they may vanish.", "r²SCAN puts the filled 5f levels of uranium too high and the empty ones too low, which can close a gap.", "r²SCAN+rVV10 can give a metal moments that are too large, or that the real one lacks, and can choose the wrong order."], "caution": "The crystal's structure or ground state is in some doubt; see the notes after the results.", "structure": {"cell": {"a": 3.98, "b": 15.32, "c": 10.499}, "sites": [["Rb", "4c", 0, 0.2519, 0.25], ["Pt", "4c", 0, 0.5318, 0.25], ["U", "4a", 0, 0, 0], ["Se", "4c", 0, 0.9336, 0.25], ["Se", "8f", 0, 0.3718, 0.5526]], "relaxed_in": "r²SCAN+rVV10", "starting_structure": "a calculated one from the Alexandria database"}, "values": {"band_gap_eV": 0.0}, "ground_state": {"method": "r²SCAN+rVV10", "program": "dft", "energy_above_hull_meV_per_atom": 34, "band_gap_eV": 0.0, "band_gap_with_spin_orbit_eV": 0.0, "magnetic_order": "antiferromagnetic", "kind_of_order_is_decided_in_this_method": false}, "notes_on_the_results": {"notes": ["The remaining notes are on the crystal's structure and ground state.", "The magnetic order is undecided, since the lowest states are too close to rank with confidence."]}, "run_times": {"this_property": ["HSE06 single point with band energies, 2 runs (24 atoms, 24 k-points, bands at 7 k-points, spin-polarised): 27 to 49 min each on 32 vCPUs (Intel Xeon).", "PBEsol+U single point, 3 runs (24 atoms, 6 k-points, spin-polarised): 50 s to 2.8 min each on 4 vCPUs (Intel Xeon), summing to 4.9 min.", "PBEsol+U search for the lowest filling of the orbitals (24 atoms, 6 k-points, spin-polarised, light settings): 18 min on 4 vCPUs (Intel Xeon).", "Together these used 42 vCPU-hours."]}}